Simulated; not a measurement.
{"formula": "Sr11P10", "space_group": "Immm", "property": "refractive index and optical absorption", "method": {"name": "r²SCAN+rVV10 by independent particles, moved to HSE06's gap, without excitons, local fields, phonons or spin–orbit coupling", "program": "dft", "known_error": "In our tests on 54 crystals with direct gaps over 1.2 eV, it missed the refractive index measured below the gap by 3% on average, while Abbe numbers were about a quarter too high, and absorption near the edge was often only half the measured."}, "notes": ["Local fields, which are strong in a molecule or a molecular ion, would lower the index most along its bonds, and can halve the birefringence.", "Coordinates of k are in the reciprocal axes of the conventional cell."], "caution": "Some of these results are doubtful; see the notes after them.", "structure": {"cell": {"a": 11.022, "b": 11.552, "c": 17.386}, "sites": [["Sr", "4i", 0, 0, 0.3534], ["Sr", "8l", 0, 0.2529, 0.1858], ["Sr", "8l", 0, 0.3197, 0.3885], ["Sr", "8m", 0.2501, 0, 0.1967], ["Sr", "8m", 0.3257, 0, 0.4001], ["Sr", "8n", 0.1772, 0.1655, 0], ["P", "4e", 0.3968, 0, 0], ["P", "4g", 0, 0.3468, 0], ["P", "4i", 0, 0, 0.1152], ["P", "4j", 0.5, 0, 0.2557], ["P", "8n", 0.4019, 0.3714, 0], ["P", "16o", 0.2156, 0.2155, 0.3077]], "relaxed_in": "r²SCAN+rVV10", "starting_structure": "a guess, made by putting other elements into a known structure and scaling its cell"}, "values": {"refractive_index_at_long_wavelengths": 2.94, "electronic_permittivity": 8.62, "refractive_index_at_589_nm": 3.69, "refractive_index_at_589_nm_by_polarisation": {"along a": 3.6, "along b": 3.86, "along c": 3.63}, "birefringence_at_long_wavelengths": 0.044, "birefringence_at_589_nm": 0.261, "abbe_number": null, "onset_of_direct_absorption_at_1_per_μm_eV": 1.47, "onset_above_band_gap_eV": 0.67, "onset_of_direct_absorption_at_10_per_μm_eV": 2.07, "direct_absorption_at_589_nm_per_μm": 12, "efficiency_of_an_ideal_solar_cell_0.5_μm_thick_by_direct_absorption_percent": 13.7}, "ground_state": {"method": "r²SCAN+rVV10", "program": "dft", "energy_above_hull_meV_per_atom": 29, "magnetic_order": "none"}, "notes_on_the_results": {"notes": ["Every transition is moved up by 0.34 eV, which makes the least direct gap 1.21 eV, as in HSE06. The band gap in HSE06 is 0.80 eV, and without phonons nothing is absorbed between the two.", "The transition across r²SCAN+rVV10's least direct gap, at a point near k = (0, 0.71, 0), is weak: its Kane energy 2|p|²/m is 0.02 eV, as a mean over polarisations (0.00 along a, 0.00 along b and 0.06 along c). The first transition at that point whose mean Kane energy is 1 eV or more lies 1.20 eV higher.", "Some polarisation reaches 1 per μm at 1.44 eV, and at 1.63 eV all of them do, a spread of 0.19 eV. By axis, it is first reached at 1.63 eV along a, 1.44 eV along b and 1.58 eV along c.", "Up to 8 eV, the mean ε₂, smoothed by 0.1 eV, has a peak of 11 at 3.4 eV.", "Light of 589 nm lies above the direct gap, so the index there is the real part of a complex one, which we haven't tested and which can change fast with the wavelength. The mean index rises by 0.0947 from 656 to 486 nm, for an Abbe number of 28.3, which doesn't count, since the crystal absorbs at or near those wavelengths.", "Sunlight (AM1.5G) offers 54.6 mA/cm² above the band gap of 0.80 eV, of which a film 500 nm thick on a mirror, with no reflection at its front, absorbs 29.7 by direct transitions. With only the radiative loss of a perfect absorber with that gap, a film's efficiency would be 13.7%. With so indirect a gap a real film also absorbs with a phonon's help, as silicon does, and could be far more efficient.", "The onsets share the error of HSE06's gap. In our tests on 27 semiconductors to which it gave under 1 eV, HSE06 missed the measured gap by 0.2 eV on average.", "The remaining notes are on the crystal's structure and ground state.", "In r²SCAN+rVV10, a gap as narrow as this crystal's is often half the real one, or less."]}, "run_times": {"this_property": ["HSE06 single point with band energies (42 atoms, 9 k-points, bands at 6 k-points): 48 s on 32 vCPUs (AMD EPYC).", "r²SCAN+rVV10 single point with independent-particle optics (42 atoms, 32 k-points, 468 bands, k·p interpolation between the k-points): 4.3 min on 16 vCPUs (Intel Xeon).", "r²SCAN+rVV10 single point with independent-particle optics (42 atoms, 32 k-points, 1 k-point for the optics, 173 empty bands): 1.8 min on 16 vCPUs (Intel Xeon).", "Together these used 2.0 vCPU-hours."]}}